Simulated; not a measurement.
{"formula": "PbGdAgS3", "space_group": "C2/m", "property": "effective masses", "method": {"name": "r²SCAN without spin–orbit coupling or phonons, as the bare bands' conductivity masses, averaged over each edge's carriers at 300 K", "program": "The DFT code and BoltzTraP2 26.3.1", "known_error": "We have no test on magnets, whose masses depend strongly on the functional."}, "notes": ["A carrier's mass is the harmonic mean over directions.", "The distance to the next band is the least at one k-point, among the states within 0.1 eV of the edge.", "Spin–orbit coupling on its heavy atoms can change the masses markedly.", "The moments are held in their order, which a real crystal may have lost at 300 K. Another order, even of nearly the same energy, can halve or double a heavy mass.", "Values are capped at 50 mₑ. A heavier mass is only rough, and the interpolation's noise can make it far too light.", "Coordinates of k are in the reciprocal axes of the conventional cell.", "The remaining notes are on the crystal's structure and ground state.", "The gap in r²SCAN is typically 20 to 30% too narrow, by our tests.", "With spin–orbit coupling a gap in r²SCAN is usually too narrow, so it needn't be nearer the real one than the gap without.", "r²SCAN can choose the wrong magnetic order, or give one to a crystal that really has none."], "structure": {"cell": {"a": 17.433, "b": 3.974, "c": 8.384, "beta": 103.99}, "sites": [["Ag", "4i", 0.0219, 0, 0.7118], ["Pb", "4i", 0.3672, 0, 0.9283], ["Gd", "4i", 0.336, 0, 0.4121], ["S", "2a", 0, 0, 0], ["S", "2d", 0, 0.5, 0.5], ["S", "4i", 0.172, 0, 0.3589], ["S", "4i", 0.1796, 0, 0.8216]], "relaxed_in": "r²SCAN", "starting_structure": "a calculated one from the Open Quantum Materials Database"}, "values": {"electron_mass_mₑ": 0.35, "electron_masses_by_direction_mₑ": {"at 4° from a": 0.26, "along b": 0.34, "at 4° from the normal to the ab plane": 0.56}, "electron_density_of_states_mass_mₑ": 0.35, "effective_density_of_conduction_states_at_300_K_per_cm3": 5.3e+18, "conduction_bottom_at": "zone-boundary point k = (1, 0, 0)", "distance_to_the_next_conduction_band_of_its_spin_eV": 0.51, "hole_mass_mₑ": 0.78, "hole_masses_by_direction_mₑ": {"along b": 0.39, "along c": 0.8, "normal to the bc plane": "over 50"}, "hole_density_of_states_mass_mₑ": 1.7, "effective_density_of_valence_states_at_300_K_per_cm3": 5.5e+19, "valence_top_at": "Γ", "distance_to_the_next_valence_band_of_its_spin_eV": 0.19}, "ground_state": {"method": "r²SCAN", "program": "dft", "energy_above_hull_meV_per_atom": 21, "magnetic_order": "antiferromagnetic"}, "notes_on_the_results": {"notes": ["Holes, whose edge lies at Γ: 0.39 mₑ along b, 0.80 along c and 90 normal to the bc plane, with a harmonic mean of 0.78. Their density-of-states mass, with all bands and valleys, is 1.69 mₑ. At the edge's own wavevector, the next band of its spin lies 0.48 eV lower. Among the states within 0.1 eV of the edge, that vertical distance falls to about 0.19 eV."]}, "run_times": {"this_property": ["r²SCAN single point with band energies, 6 runs (12 atoms, 160 k-points, spin-polarised): from 26 s (bands at 60 k-points) to 87 s (bands at 286 k-points) on 16 vCPUs, summing to 5.9 min.", "BoltzTraP2, band interpolation and Boltzmann transport (12 atoms, 8 bands, 676 irreducible k-points): 29 s on 4 vCPUs (AMD EPYC).", "Together these used 96 vCPU-minutes."]}}